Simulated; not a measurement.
{"formula": "CaB3O3(OH)5·H2O", "space_group": "P-1", "property": "refractive index and optical absorption", "method": {"name": "r²SCAN+rVV10 by independent particles, moved to HSE06's gap, without excitons, local fields, phonons or spin–orbit coupling", "program": "dft", "known_error": "In our tests on 54 crystals with direct gaps over 1.2 eV, it missed the refractive index measured below the gap by 3% on average, while Abbe numbers were about a quarter too high, and absorption near the edge was often only half the measured."}, "notes": ["Local fields would lower the index and the absorption most for light polarised perpendicular to its chains.", "The onsets share the error of HSE06's gap. In our tests on 19 crystals other than halides to which it gave over 6 eV, HSE06 missed the measured gap, mostly an edge of absorption, by 0.65 eV on average, and was usually too narrow.", "The remaining notes are on the crystal's structure and ground state.", "The gap in r²SCAN+rVV10 is typically 20 to 30% too narrow, by our tests."], "structure": {"cell": {"a": 6.416, "b": 6.546, "c": 8.17, "alpha": 86.74, "beta": 89.57, "gamma": 77.45}, "sites": [["Ca", "2i", 0.2446, 0.4907, 0.1237], ["H", "2i", 0.0538, 0.8734, 0.2854], ["H", "2i", 0.0603, 0.3345, 0.4013], ["H", "2i", 0.1516, 0.0404, 0.0849], ["H", "2i", 0.2242, 0.4552, 0.4748], ["H", "2i", 0.2699, 0.7593, 0.5604], ["H", "2i", 0.3344, 0.0795, 0.4001], ["H", "2i", 0.3574, 0.8214, 0.8442], ["B", "2i", 0.1684, 0.208, 0.8676], ["B", "2i", 0.3011, 0.5408, 0.7622], ["B", "2i", 0.4909, 0.1787, 0.6983], ["O", "2i", 0.0415, 0.8374, 0.1734], ["O", "2i", 0.1487, 0.437, 0.8453], ["O", "2i", 0.198, 0.6584, 0.6161], ["O", "2i", 0.2088, 0.1591, 0.0416], ["O", "2i", 0.2114, 0.3488, 0.3971], ["O", "2i", 0.3331, 0.0897, 0.7621], ["O", "2i", 0.3442, 0.929, 0.393], ["O", "2i", 0.3794, 0.6728, 0.8794], ["O", "2i", 0.4949, 0.3841, 0.7174]], "relaxed_in": "r²SCAN+rVV10", "starting_structure": "a measured one from the Crystallography Open Database"}, "values": {"refractive_index_at_long_wavelengths": 1.55, "electronic_permittivity": 2.39, "refractive_index_at_589_nm": 1.56, "refractive_index_at_589_nm_by_polarisation": {"at 41° from c": 1.53, "at 49° from c": 1.55, "at 21° from b": 1.58}, "birefringence_at_long_wavelengths": 0.054, "birefringence_at_589_nm": 0.055, "abbe_number": 90, "onset_of_direct_absorption_at_1_per_μm_eV": 7.99, "onset_above_band_gap_eV": 0.41, "onset_of_direct_absorption_at_10_per_μm_eV": 9.03, "direct_absorption_at_589_nm_per_μm": 0, "efficiency_of_an_ideal_solar_cell_0.5_μm_thick_by_direct_absorption_percent": 0.0}, "measured": ["Measured: refractive index 1.535 (meyerhofferite, single tabulated value).", "Measured: refractive index 1.535 (meyerhofferite, at 589 nm, triclinic crystal)."], "ground_state": {"method": "r²SCAN+rVV10", "program": "dft", "energy_above_hull_meV_per_atom": 2, "magnetic_order": "none"}, "notes_on_the_results": {"notes": ["Every transition is moved up by 1.37 eV, which makes the least direct gap 7.58 eV, as in HSE06. That is also its band gap.", "The transition across r²SCAN+rVV10's least direct gap, at Γ, is forbidden or nearly so: its Kane energy 2|p|²/m is under 0.01 eV. The first transition at that point whose mean Kane energy is 1 eV or more lies 0.71 eV higher.", "Direct absorption that is under 1 per μm, but can still matter in a thick piece, begins at the least direct gap of 7.58 eV.", "Some polarisation reaches 1 per μm at 7.70 eV, and at 8.30 eV all of them do, a spread of 0.60 eV. The first polarisation lies at 21° from a and the last at 38° from c, 76° apart.", "Up to 15 eV, the mean ε₂, smoothed, has a peak of 2.2 at 10.9 eV."]}, "run_times": {"this_property": ["HSE06 single point with band energies (40 atoms, 18 k-points, bands at 7 k-points): 29 s on 16 vCPUs (AMD EPYC).", "r²SCAN+rVV10 single point with independent-particle optics, 2 runs (40 atoms, 60 k-points): 26 s (1 k-point for the optics, 76 empty bands) and 5.0 min (103 empty bands) on 16 vCPUs (AMD EPYC).", "Together these used 94 vCPU-minutes."]}}